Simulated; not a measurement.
{"formula": "HgC12N6H8Cl2", "space_group": "P-1", "property": "spin–orbit splittings at the band edges", "method": {"name": "r²SCAN with spin–orbit coupling", "program": "dft", "known_error": "In our tests on 11 semiconductors with no atom heavier than tellurium, r²SCAN's split-off energies were typically 5% under the measured ones (in Carrier and Wei, arXiv:cond-mat/0403409), while its gaps are usually too narrow, and its spin splittings have had only one test against measurement (Sakano et al., arXiv:1205.3005)."}, "notes": ["The bands, and so the gap, were made self-consistent with spin–orbit coupling, with no atom moved.", "The crystal has an inversion, which with time reversal keeps every level twofold, so no band's spins are split.", "Coordinates of k are in the reciprocal axes of the conventional cell.", "The remaining notes are on the crystal's structure and ground state.", "The gap in r²SCAN+rVV10 is typically 20 to 30% too narrow, by our tests."], "values": {"r²SCAN_gap_without_the_coupling_eV": 1.36, "r²SCAN_gap_with_the_coupling_eV": 1.34, "valence_top_at": "zone-boundary point k = (0.5, 0, 0)", "conduction_bottom_at": "zone-boundary point k = (0.5, 0, 0)", "valence_spin_splitting_meV": 0, "valence_spin_splitting_coefficient_α_eV_Å": 0, "conduction_spin_splitting_meV": 0, "conduction_spin_splitting_coefficient_α_eV_Å": 0}, "structure": {"cell": {"a": 7.257, "b": 7.483, "c": 7.353, "alpha": 114.6, "beta": 93.12, "gamma": 109.71}, "sites": [["Hg", "1a", 0, 0, 0], ["C", "2i", 0.1537, 0.5106, 0.4182], ["C", "2i", 0.3265, 0.2845, 0.662], ["C", "2i", 0.3267, 0.4756, 0.8087], ["C", "2i", 0.334, 0.5222, 0.3335], ["C", "2i", 0.5013, 0.6604, 0.8792], ["C", "2i", 0.5017, 0.7152, 0.4123], ["N", "2i", 0.0045, 0.3179, 0.3567], ["N", "2i", 0.1513, 0.6938, 0.5614], ["N", "2i", 0.3323, 0.3383, 0.1882], ["H", "2i", 0.1957, 0.4827, 0.8704], ["H", "2i", 0.1938, 0.1368, 0.6032], ["H", "2i", 0.4987, 0.8592, 0.5325], ["H", "2i", 0.507, 0.8125, 0.9953], ["Cl", "2i", 0.1409, 0.8312, 0.1526]], "relaxed_in": "r²SCAN+rVV10", "starting_structure": "a measured one from the Crystallography Open Database"}, "ground_state": {"method": "r²SCAN+rVV10", "program": "dft", "energy_above_hull_meV_per_atom": 347, "magnetic_order": "none"}, "notes_on_the_results": {"notes": ["Without the coupling, neither edge is a threefold level that lies clear of the other bands, so no split-off energy is given.", "The remaining notes are on the crystal's structure and ground state.", "Its volume ends 7% smaller and its cell's c ends 6% shorter than in the measured structure from which it began. The calculation leaves out thermal and zero-point expansion."]}, "run_times": {"this_property": ["r²SCAN single point, 2 runs (29 atoms): 5 s (36 k-points) and 13 s (5×5×5 k-mesh) on 16 vCPUs (AMD EPYC).", "r²SCAN single point with band energies, 2 runs (29 atoms, 36 k-points): 8 s (bands at 8 k-points) and 12 s (bands at 125 k-points) on 16 vCPUs.", "r²SCAN+SOC single point with band energies (29 atoms, 36 k-points, with a search for the band edges over many further k-points): 68 s on 16 vCPUs (Intel Xeon).", "Together these used 28 vCPU-minutes."]}}